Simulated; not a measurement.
{"material": "amorphous Si₈₁Al₁₉ oxynitride with 48% N", "nominal_atomic_percent": {"Al": 7.49, "N": 29.07, "O": 31.5, "Si": 31.94}, "how_its_cells_were_made": "The learned potential PET-MAD-S 1.6 cooled 6 melts of about 102 atoms (starting temperature 3600 to 4200 K) at 80 to 91 K/ps, with its pressure corrected to DFT's, to 45% of their starting temperature, and then to 300 K in a few ps. VASP, in r²SCAN+rVV10 without spin, then relaxed each glass's atoms and volume at 0 K. Springs kept the hot anions from pairing. So fast a quench leaves more disorder than a real glass has, and the composition may really crystallise or unmix.", "cell": "Number 4 of 6. One cell's values scatter about the glass's.", "atoms_in_the_cell": {"Al": 7, "N": 29, "O": 31, "Si": 32}, "structure": {"method": "A learned potential's quench, last relaxed in r²SCAN+rVV10 by our DFT code.", "cubic_cell_side_angstrom": 10.489, "positions_angstrom": {"Al": [[0.21, 1.02, 0.44], [6.04, 10.45, 1.71], [4.05, 8.63, 3.0], [9.12, 4.43, 7.34], [3.9, 3.55, 8.97], [3.93, 4.93, 5.75], [8.42, 7.22, 6.47]], "N": [[10.45, 8.11, 9.69], [0.33, 2.86, 0.52], [9.36, 5.32, 10.48], [0.07, 4.47, 6.19], [6.93, 3.55, 3.95], [5.9, 0.85, 3.35], [8.39, 6.9, 2.28], [5.72, 8.44, 1.95], [4.61, 3.62, 7.17], [0.08, 0.04, 1.99], [2.12, 1.05, 0.77], [8.22, 6.01, 5.0], [2.56, 0.86, 3.47], [2.44, 5.27, 4.71], [7.11, 7.16, 0.09], [1.57, 9.31, 4.9], [7.02, 7.86, 7.64], [3.07, 1.47, 5.78], [3.01, 9.43, 1.75], [3.44, 5.2, 9.68], [6.85, 9.73, 5.8], [4.96, 0.36, 0.2], [7.39, 4.06, 6.73], [2.58, 9.61, 9.44], [5.85, 2.89, 9.4], [7.87, 9.89, 1.74], [9.51, 3.03, 8.52], [9.42, 8.62, 5.94], [8.86, 6.2, 8.1]], "O": [[3.12, 7.34, 3.51], [0.99, 9.41, 7.42], [0.32, 6.51, 3.63], [2.6, 5.14, 7.1], [6.26, 5.39, 8.75], [4.69, 7.97, 9.83], [5.49, 5.49, 5.3], [0.03, 0.47, 9.2], [2.86, 7.37, 8.08], [6.9, 4.78, 1.05], [4.61, 6.07, 1.3], [4.29, 1.24, 8.2], [4.64, 9.18, 7.5], [4.33, 9.68, 4.63], [9.23, 4.5, 2.97], [0.55, 1.83, 6.68], [4.21, 3.09, 3.87], [6.6, 0.07, 8.51], [5.79, 2.63, 1.61], [5.63, 1.44, 5.9], [8.62, 1.87, 2.51], [2.04, 5.79, 1.78], [0.9, 5.66, 8.91], [9.3, 2.62, 4.87], [8.88, 0.6, 7.02], [1.35, 2.97, 4.32], [8.9, 0.06, 4.27], [0.88, 7.0, 6.34], [2.45, 2.71, 9.27], [8.18, 2.79, 0.22], [3.11, 3.59, 1.19]], "Si": [[6.68, 3.3, 0.46], [5.7, 2.56, 3.27], [2.74, 10.42, 4.92], [5.37, 7.33, 0.63], [3.69, 8.59, 8.68], [3.26, 5.21, 0.88], [0.63, 8.6, 6.05], [8.55, 3.12, 3.54], [2.8, 2.28, 4.26], [5.74, 0.15, 4.88], [0.86, 9.32, 9.0], [6.2, 3.97, 7.88], [1.98, 6.24, 3.37], [5.52, 1.05, 9.24], [8.09, 5.87, 0.94], [8.57, 10.05, 5.77], [6.96, 4.81, 5.21], [1.78, 0.07, 2.24], [9.55, 3.57, 10.16], [2.44, 5.9, 8.56], [4.35, 1.93, 6.73], [2.01, 2.71, 0.33], [9.23, 6.05, 3.59], [1.34, 5.52, 5.97], [3.3, 10.34, 0.33], [9.96, 1.5, 7.87], [10.1, 6.54, 9.35], [0.26, 2.94, 5.52], [7.51, 8.26, 1.7], [9.04, 0.28, 2.68], [7.28, 6.7, 8.78], [6.28, 9.33, 7.4]]}}, "density": {"method": "The volume that VASP's r²SCAN+rVV10 gave after the learned potential's quench.", "known_error": "It was 4% from the measured density (root mean square) in 45 oxide glasses and dense films.", "g_per_cm3": 2.86}, "thermal_conductivity": {"method": "Calculated by the harmonic theory of Allen and Feldman, in r²SCAN+rVV10 without spin, by our plane-wave PAW DFT code. That relaxed the cell's atoms again at its volume, to 0.003 eV/Å, and found its force constants by perturbation theory, at 500 eV and Γ. They were interpolated to 4×4×4 wavevectors, with the long-ranged forces of the Born charges. A mode's diffusivity sums its couplings to the others by the heat flux, and we gave that sum's delta function a Gaussian's standard deviation of 1.7 meV, which is four spacings of the lower half of the modes. The modes have Bose–Einstein statistics, and the structure is frozen at every temperature. Anharmonicity, the long free paths of sound waves, any electrons' heat and a film's interfaces are left out.", "known_error": "It usually reads low, and it failed its check on films. For about 55 bulk oxide glasses at room temperature, it gave a median 0.8 of the measured value, and 0.65 to 1.1 for eight in ten. About a quarter of those were measured as diffusivities, which we multiplied by our own heat capacities. For 19 oxide and nitride films the median was 0.8 too, but that range was 0.5 to 1.6, and it predicted the changes between one laboratory's films no better than assuming none. In–Zn and In–Ga–Zn oxides read 0.45 to 0.75, and no oxide of Hf or Zr could be checked. Other temperatures are nearly unchecked, and the cold values can be much lower still, as Si₃N₄'s was at 100 K.", "cautions": ["Some of these results are doubtful; see the notes after them."], "at_300_k_w_per_m_k": 1.22, "along_x_y_and_z_at_300_k_w_per_m_k": [1.32, 1.16, 1.19], "by_temperature_w_per_m_k": {"100 K": 0.486, "150 K": 0.756, "200 K": 0.958, "250 K": 1.11, "300 K": 1.22, "400 K": 1.38, "500 K": 1.47, "600 K": 1.53}, "notes_on_the_results": {"cautions": ["In this cell, halving or doubling the Gaussian changes the value at 100 K by 12%."]}}, "dielectric_response": {"method": "Perturbation theory in r²SCAN+rVV10 by our DFT code, on a shifted 2×2×2 mesh, with the ions' part from the harmonic modes at Γ. One soft mode can dominate that part in a cell.", "known_error": "These weren't themselves checked against measurements. In 356 oxide cells both constants were a median 2% above those of a method in VASP, whose static constant erred by about 25% against measured oxides. That one was 1.6 to 1.8 times too high for five of nine films with much La or Zr, and only 0.4 to 0.6 of the four highest measured constants, those of Nb₂O₅, SrTa₂O₆, LaLuO₃ and a bismuth borate.", "electronic_dielectric_constant": 3.23, "static_dielectric_constant": 7.04, "mean_born_charges_e": {"Al": 2.72, "N": -2.24, "O": -1.9, "Si": 3.27}}, "run_times": ["r²SCAN+rVV10 relaxation, perturbation theory with a field and Allen–Feldman sums in our DFT code (99 atoms): 240 s on 16 vCPUs (AMD EPYC)."]}